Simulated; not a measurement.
{"property": "XPS core-level shifts at a defect", "host": "monoclinic ZrO₂", "formula": "ZrO2", "space_group": "P2_1/c", "defect": "N on a site of O next to Sr on a site of Zr", "symbol": "N_O–Sr_Zr(+3)", "charge": 3, "series": ["Core-level shifts of Sr in monoclinic ZrO₂", "Core-level shifts of the host's atoms around a guest on a site of O next to Sr on a site of Zr in monoclinic ZrO₂"], "method": "Every value is calculated by DFT, and not measured, in the plane-wave PAW program VASP 6.6.1. The cell has 144 sites, on a lattice from r²SCAN in our DFT code, with one mean-value k-point, a cutoff of 410 eV and the PAW files N, O, Sr_sv and Zr_sv. The start is the lowest state of this charge in an earlier search of many sites, shapes and spins, in r²SCAN and HSE06. Its relaxation is in the meta-GGA r²SCAN, as a closed shell. That state's bonds, charges and core levels are used to choose at most three atoms, within 5.5 Å of the defect. On that structure, r²SCAN, the screened hybrid HSE06 and the GGA PBEsol give each one's binding energy as the difference of two total energies (ΔSCF), without and with a whole core hole. Its electron leaves the cell, the valence electrons relax, and the atoms and the other core electrons are held. The hole has no spin, and there is no spin–orbit coupling. Such an energy holds a constant of the PAW file, so only its shift is given, from a reference in the same supercell. Our own code aligns each cell with the perfect one by its far atoms' core levels, and takes out the potential of a charged defect's images, as Kumagai and Oba's point charges (Phys. Rev. B 89, 195205) in the crystal's calculated static permittivity. Bader charges are from critic2, with the smooth valence density summed in the whole density's basins, so they can differ from all-electron ones. The warm-ups start from neutral atoms' density, which in a charged cell draws a harmless warning from VASP's mixer (BRMIX).", "definitions": "A positive shift is to a higher binding energy. It's that between two peaks of one sample, with one Fermi level, in the limit of few defects. A defect that moves the Fermi level also moves all the peaks together, which isn't counted. A charged defect's own potential is counted, with no screening by free carriers or by a nearby defect of the other sign. The initial-state part is from the Kohn–Sham core level in the ground state, and the screening part is the rest, which is negative where the electrons screen the hole better than at the reference. The final state is the one that an SCF with a closed shell reached, and there are no satellites, widths or intensities. Few atoms lie beside a dilute defect, so a shift doesn't show that its peak could be seen. A small v is a vacancy.", "lab_check": "This method missed its lab check, whose mark was a mean miss of 25%. On 36 shifts of a host's atom with one or two known bonds changed, r²SCAN's mean miss was 0.63 eV, or 56% of the measured shifts' mean size (59% in HSE06 and 52% in PBEsol). Of the 34 that were measured at 0.3 eV or more, it gave 33 the right sign and 1 almost no shift, but it gave the smaller shift of Si–H in silicon the wrong sign. All are lines of O, C, Si, Ge or As, so no metal's line was checked, and none was measured at a lone defect in a bulk crystal. They are of the same bond at a surface, at an interface or in a film, where its strain, screening and charge differ. Our shift was too large in 13 of the 14 where our defect was charged (mostly O–H), and too small in 15 of the 22 where it was neutral. On 6 shifts between two forms of a guest, mostly in heavily doped or implanted samples, r²SCAN's mean miss was 2.55 eV (89%), with every sign right. Most of that miss is from two shifts in SiO₂ between forms of opposite charge, which it made about 2.5 times too large.", "known_error": "In our tests in r²SCAN, a cell about twice as large moved 35 shifts at 16 charged defects by a mean 0.02 eV (1.5% of their mean size) and at most 0.08, and 12 shifts at 6 neutral ones by a mean 0.04 eV (6%) and at most 0.15, at a deep defect in silicon. A cutoff of 600 eV with harder PAW files for the light elements moved 20 shifts by a mean 0.01 eV (0.7%). Like atoms' core levels in the perfect cells differ by up to 0.04 eV, and mostly by under 0.01, so a shift of under 0.1 eV means little. Searching 61 defects again, with three times the random moves, found a lower state at 7 of their 183 stable charges (4%).", "lines": [{"line": "N 1s", "atom": "N1", "which": "the defect's own N", "neighbours_in_r²SCAN": "2 O at 1.27 to 1.29 Å, 2 Zr at 2.35 to 2.85 Å and 1 Sr at 2.72 Å", "Bader_charge_in_r²SCAN_e": 0.53, "against": "the line of N_O(-1) in the same crystal", "no_value": {"r²SCAN": "With the core hole, the far atoms feel about half of the usual charge or less, by a rough test of ours. So unless a filled defect level is only polarised, the valence band may have given the defect much of an electron, leaving a hole spread over the cell, whose energy this cell can't give."}}, {"line": "Sr 3d", "atom": "Sr2", "which": "the defect's own Sr", "neighbours_in_r²SCAN": "9 O at 2.20 to 3.12 Å and 1 N at 2.72 Å", "Bader_charge_in_r²SCAN_e": 1.6, "against": "the line of Sr_Zr(-2) in the same crystal", "shift_eV": {"r²SCAN": 2.89, "HSE06": 3.02, "PBEsol": 2.72}, "agreement_between_methods": "The three methods agree on the sign. They span 0.30 eV, or 10% of their mean size.", "parts_in_r²SCAN_eV": {"initial_state": 2.88, "screening": 0.01}, "alignment_and_images_included_in_r²SCAN_eV": 0.81, "reference_sites_in_r²SCAN": [{"neighbours": "7 O at 2.28 to 2.47 Å", "Bader_charge_e": 1.58}]}, {"line": "O 1s", "atom": "O3", "which": "the O whose bonds the defect changes most, or one of several such, which is on or near a site of its own, 1.3 Å from the nearest part of the defect", "neighbours_in_r²SCAN": "1 N at 1.27 Å, 2 Zr at 2.27 to 2.60 Å and 1 Sr at 2.41 Å", "Bader_charge_in_r²SCAN_e": -0.73, "against": "the line of O on the same kind of site in the perfect crystal", "note": "With the hole the lowest empty level lies only 0.06 eV in r²SCAN and 0.05 eV in PBEsol above the highest filled one, at this k-point. So some charge may have fallen towards that hole, or another final state may lie close by, and this shift is less sure.", "shift_eV": {"r²SCAN": 4.53, "HSE06": 4.98, "PBEsol": 4.27}, "shift_from_the_mean_line_of_all_its_sites_eV": {"r²SCAN": 4.31, "HSE06": 4.73, "PBEsol": 4.04}, "agreement_between_methods": "The three methods agree on the sign. They span 0.71 eV, or 15% of their mean size.", "parts_in_r²SCAN_eV": {"initial_state": 4.5, "screening": 0.03}, "alignment_and_images_included_in_r²SCAN_eV": 0.44, "reference_sites_in_r²SCAN": [{"share": 0.5, "neighbours": "4 Zr at 2.15 to 2.27 Å", "Bader_charge_e": -1.36, "shift_from_the_mean_eV": 0.22}, {"is_this_atom's": true, "share": 0.5, "neighbours": "3 Zr at 2.05 to 2.16 Å", "Bader_charge_e": -1.3, "shift_from_the_mean_eV": -0.22}]}], "structure_in_r²SCAN": {"shape": "One N lies between the sites, with 2 O at 1.27 to 1.29 Å, 2 Zr at 2.35 to 2.85 Å and 1 Sr at 2.72 Å. One Sr lies 0.82 Å from a 7-fold site of Zr, with 9 O at 2.20 to 3.12 Å and 1 N at 2.72 Å. A 3-fold site of O is empty, 3.10 Å from the N and 1.45 Å from the Sr. Those two atoms are 2.72 Å apart. The empty site of O is of kind 2 of 2, which has 3 Zr at 2.05 to 2.16 Å in the perfect crystal.", "largest_force_eV_per_Å": 0.04, "triplet_above_the_closed_shell_at_this_structure_and_k_point_eV": 1.64, "nearest_and_most_shifted_atoms": {"columns": "atom, x, y and z (Å from the defect's middle), Bader charge (e), and initial-state shift (eV; N 1s, O 1s, Sr 3d and Zr 3d) from its own site in the perfect crystal, or for one of the defect's own atoms from its reference", "rows": ["N1 -0.197 -1.797 0.529 +0.53 +9.07", "Sr2 -0.562 0.698 -0.482 +1.60 +2.88", "O3 0.233 -1.566 -0.645 -0.73 +4.50", "O4 0.077 -0.866 1.374 -0.75 +4.46", "O5 -1.870 1.705 -1.931 -1.33 +0.09", "O6 2.844 1.576 0.746 -1.37 +1.23", "Zr7 2.099 2.841 -0.868 +2.61 +0.65", "O8 -2.192 1.687 0.890 -1.34 +0.14", "O9 1.017 1.673 -2.311 -1.36 +0.78", "Zr10 -1.556 -2.311 2.378 +2.65 +0.55", "Zr11 1.766 0.447 2.057 +2.58 +0.70", "O12 -2.531 -1.178 0.792 -1.29 +0.22", "O13 0.294 1.766 2.323 -1.32 +0.95", "O14 0.801 -4.101 -0.024 -1.27 +0.54", "O15 0.156 3.500 -0.894 -1.33 +0.71", "O16 0.276 -3.313 2.630 -1.29 +0.37", "O17 2.710 1.524 3.517 -1.34 +0.92", "O18 3.057 4.191 -2.004 -1.33 +0.95", "O19 3.609 -3.785 -1.748 -1.33 +0.73"]}, "references": {"N_O(-1)": "One N lies on a 4-fold site of O, with 4 Zr at 2.11 to 2.19 Å and 4 O at 2.59 to 2.72 Å. The site of O that holds N is of kind 1 of 2, which has 4 Zr at 2.15 to 2.27 Å in the perfect crystal.", "Sr_Zr(-2)": "One Sr lies on a 7-fold site of Zr, with 7 O at 2.28 to 2.47 Å."}, "primitive_cell_Å": ["5.1534 0.0000 -0.0098", "0.0000 5.2249 0.0000", "-0.8617 0.0000 5.2606"], "supercell_matrix": [[-1, -2, -1], [1, -2, 1], [-2, 1, 1]], "nearest_image_Å": 12.5}, "run_times": ["r²SCAN relaxation in VASP, with core levels and a triplet's single point, 3 runs (144 atoms): 720 to 3,017 s each on 16 vCPUs (AMD EPYC, Intel Xeon).", "r²SCAN relaxation of the perfect cell in VASP, with core levels and Bader charges (144 atoms): 405 s on 16 vCPUs (AMD EPYC).", "r²SCAN single point in VASP, and its Bader charges in critic2, 4 runs (144 atoms): 202 to 312 s each on 16 vCPUs (AMD EPYC).", "r²SCAN single points without a core hole and with each, in VASP, from a semilocal warm-up, 4 runs (144 atoms): 501 to 2,398 s each on 16 vCPUs (AMD EPYC, Intel Xeon).", "HSE06 single point without a core hole, in VASP, from a semilocal warm-up, 3 runs (144 atoms): 1,088 to 1,483 s each on 16 vCPUs (AMD EPYC, Intel Xeon).", "HSE06 single point with a core hole, in VASP, from a semilocal warm-up, 5 runs (144 atoms): 1,081 to 1,497 s each on 16 vCPUs (AMD EPYC, Intel Xeon).", "PBEsol single points without a core hole and with each, in VASP, from a semilocal warm-up, 3 runs (144 atoms): 274 to 1,796 s each on 16 vCPUs (AMD EPYC).", "PBEsol single point without a core hole, in VASP, from a semilocal warm-up (144 atoms): 140 s on 16 vCPUs (AMD EPYC)."]}